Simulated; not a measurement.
{"series": "(CH3)2NNH2* → CH3N(CH2)NH2* + H*, on the clean faces of conductors", "what_changes": "the face", "about": "These values are gathered from the members' own records, and the series may have further members that aren't given here. A pair of members is compared in the methods that have both. The methods disagree on it if two put it in opposite orders, each by more than any stated margin, and it's otherwise too close to tell if one is within that margin. Signs are counted likewise. A percentage is null where the mean size is within the margin. Agreement between methods doesn't show that they're right.", "quantities": [{"quantity": "the reaction's energy, in eV", "methods_and_checks": ["Plane-wave PAW DFT. rev-vdW-DF2 made the structures and vibrations, from starts that learned potentials proposed, and r²SCAN+rVV10, optB88-vdW and RPBE are single points on those structures. optB88-vdW is close kin to rev-vdW-DF2, so their agreement shows little, and RPBE has no dispersion, so it binds large fragments too weakly. A star marks what is adsorbed. Each fragment is alone in its cell on a clean face, where a film that grows is crowded and rough. Energies are electronic, with no zero-point energy unless they say so. Against 9 binding energies of H, O and small molecules on Ru, Rh and Ir, derived from measurements, the mean absolute error was 0.33 eV (29% of the mean size) in rev-vdW-DF2, 0.49 (43%) in r²SCAN+rVV10, 0.33 (29%) in optB88-vdW and 0.29 (25%) in RPBE. In rev-vdW-DF2, all of them were too strong. RPBE's error is mostly that of NH₃ and two alkanes, which it binds too weakly or not at all. In rev-vdW-DF2, 7 differences between them of over 0.2 eV (0.61 on average) were 25% off, and 100% had the right sign. So rev-vdW-DF2 missed our pass mark (0.2 eV and 25%, with differences under 50% off and 85% right in sign). Trends between faces are barely tested. No measured case had a halogen, a precursor or a large ligand, or was on Mo or a compound."], "members": [{"member": "Co(0001)", "rev-vdW-DF2": -0.16, "r²SCAN+rVV10": -0.15, "optB88-vdW": -0.04, "RPBE": 0.13}, {"member": "Cu(111)", "rev-vdW-DF2": 0.58, "r²SCAN+rVV10": 0.41, "optB88-vdW": 0.66, "RPBE": 0.77}, {"member": "Ir(111)", "rev-vdW-DF2": -0.43, "r²SCAN+rVV10": -0.52, "optB88-vdW": -0.35, "RPBE": -0.29}, {"member": "Mo(110)", "rev-vdW-DF2": -0.79, "r²SCAN+rVV10": -0.89, "optB88-vdW": -0.68, "RPBE": -0.56}, {"member": "Ni(111)", "rev-vdW-DF2": -0.1, "r²SCAN+rVV10": -0.17, "optB88-vdW": -0.01, "RPBE": 0.12}, {"member": "Rh(111)", "rev-vdW-DF2": -0.27, "r²SCAN+rVV10": -0.35, "optB88-vdW": -0.17, "RPBE": -0.1}, {"member": "Ru(0001)", "rev-vdW-DF2": -0.5, "r²SCAN+rVV10": -0.57, "optB88-vdW": -0.39, "RPBE": -0.31}, {"member": "W(110)", "rev-vdW-DF2": -0.87, "r²SCAN+rVV10": -1.06, "optB88-vdW": -0.75, "RPBE": -0.69}, {"member": "β-Mo₂N(001)", "rev-vdW-DF2": -0.49, "r²SCAN+rVV10": -0.49, "optB88-vdW": -0.43, "RPBE": -0.3}], "agreement": {"margin": 0.05, "all methods but RPBE": {"on_each_member's_sign": {"agree": 7, "disagree": 0, "too_close_to_tell": 2}, "on_each_pair's_order": {"agree": 32, "disagree": 0, "too_close_to_tell": 4}}, "all methods": {"on_each_member's_sign": {"agree": 7, "disagree": 2}, "on_each_pair's_order": {"agree": 32, "disagree": 0, "too_close_to_tell": 4}}, "r²SCAN+rVV10 against rev-vdW-DF2": {"on_each_member's_sign": {"agree": 9, "disagree": 0}, "on_each_pair's_order": {"agree": 32, "disagree": 0, "too_close_to_tell": 4}, "mean_difference": -0.0844, "mean_absolute_difference_as_percent_of_the_mean_size": 18.6, "mean_absolute_difference_in_changes_between_members_as_percent_of_their_mean_size": 15.8}, "optB88-vdW against rev-vdW-DF2": {"on_each_member's_sign": {"agree": 7, "disagree": 0, "too_close_to_tell": 2}, "on_each_pair's_order": {"agree": 33, "disagree": 0, "too_close_to_tell": 3}, "mean_difference": 0.0967, "mean_absolute_difference_as_percent_of_the_mean_size": 20.8, "mean_absolute_difference_in_changes_between_members_as_percent_of_their_mean_size": 5.0}, "RPBE against rev-vdW-DF2": {"on_each_member's_sign": {"agree": 7, "disagree": 2}, "on_each_pair's_order": {"agree": 32, "disagree": 0, "too_close_to_tell": 4}, "mean_difference": 0.2, "mean_absolute_difference_as_percent_of_the_mean_size": 43.0, "mean_absolute_difference_in_changes_between_members_as_percent_of_their_mean_size": 9.8}}}, {"quantity": "the barrier, as the rise from the reactants to the highest of them, the top and the products, in eV", "methods_and_checks": ["Plane-wave PAW DFT. rev-vdW-DF2 made the structures and vibrations, from starts that learned potentials proposed, and r²SCAN+rVV10, optB88-vdW and RPBE are single points on those structures. optB88-vdW is close kin to rev-vdW-DF2, so their agreement shows little, and RPBE has no dispersion, so it binds large fragments too weakly. A star marks what is adsorbed. Each fragment is alone in its cell on a clean face, where a film that grows is crowded and rough. Energies are electronic, with no zero-point energy unless they say so. Against 15 barriers of small molecules on Ru, Rh, Ir and NiAl, derived from measurements (three are those of functionals that match molecular beams, one of them RPBE), the mean absolute error was 0.41 eV (46% of the mean size) in rev-vdW-DF2, 0.50 (55%) in r²SCAN+rVV10, 0.35 (39%) in optB88-vdW and 0.16 (18%) in RPBE. On average rev-vdW-DF2 put the 7 from the gas 0.56 eV (77%) too low, the 5 splittings on the surface 0.29 eV (31%) too low and the 3 recombinations 0.28 eV (22%) too high. In rev-vdW-DF2, 29 differences between them of over 0.2 eV (0.87 on average) were 58% off, and 86% had the right sign. So rev-vdW-DF2 missed our pass mark (0.2 eV and 25%, with differences under 50% off and 85% right in sign). RPBE met it. Trends between faces are barely tested. No measured case had a halogen, a precursor or a large ligand, or was on Mo or a silicide."], "members": [{"member": "Co(0001)", "rev-vdW-DF2": 0.79, "r²SCAN+rVV10": 0.89, "optB88-vdW": 0.89, "RPBE": 1.0}, {"member": "Cu(111)", "rev-vdW-DF2": 1.16, "r²SCAN+rVV10": 1.21, "optB88-vdW": 1.23, "RPBE": 1.17}, {"member": "Ir(111)", "rev-vdW-DF2": 0.74, "r²SCAN+rVV10": 0.77, "optB88-vdW": 0.8, "RPBE": 0.68}, {"member": "Mo(110)", "rev-vdW-DF2": 0.5, "r²SCAN+rVV10": 0.52, "optB88-vdW": 0.58, "RPBE": 0.63}, {"member": "Ni(111)", "rev-vdW-DF2": 0.77, "r²SCAN+rVV10": 0.9, "optB88-vdW": 0.85, "RPBE": 0.79}, {"member": "Rh(111)", "rev-vdW-DF2": 0.7, "r²SCAN+rVV10": 0.67, "optB88-vdW": 0.81, "RPBE": 0.85}, {"member": "Ru(0001)", "rev-vdW-DF2": 0.55, "r²SCAN+rVV10": 0.54, "optB88-vdW": 0.66, "RPBE": 0.7}, {"member": "W(110)", "rev-vdW-DF2": 0.47, "r²SCAN+rVV10": 0.46, "optB88-vdW": 0.57, "RPBE": 0.59}, {"member": "β-Mo₂N(001)", "rev-vdW-DF2": 0.63, "r²SCAN+rVV10": 0.68, "optB88-vdW": 0.72, "RPBE": 0.8}], "agreement": {"margin": 0.05, "all methods but RPBE": {"on_each_member's_sign": {"agree": 9, "disagree": 0}, "on_each_pair's_order": {"agree": 28, "disagree": 0, "too_close_to_tell": 8}}, "all methods": {"on_each_member's_sign": {"agree": 9, "disagree": 0}, "on_each_pair's_order": {"agree": 24, "disagree": 3, "too_close_to_tell": 9}}, "r²SCAN+rVV10 against rev-vdW-DF2": {"on_each_member's_sign": {"agree": 9, "disagree": 0}, "on_each_pair's_order": {"agree": 29, "disagree": 0, "too_close_to_tell": 7}, "mean_difference": 0.0367, "mean_absolute_difference_as_percent_of_the_mean_size": 6.8, "mean_absolute_difference_in_changes_between_members_as_percent_of_their_mean_size": 26.8}, "optB88-vdW against rev-vdW-DF2": {"on_each_member's_sign": {"agree": 9, "disagree": 0}, "on_each_pair's_order": {"agree": 29, "disagree": 0, "too_close_to_tell": 7}, "mean_difference": 0.0889, "mean_absolute_difference_as_percent_of_the_mean_size": 12.7, "mean_absolute_difference_in_changes_between_members_as_percent_of_their_mean_size": 9.1}, "RPBE against rev-vdW-DF2": {"on_each_member's_sign": {"agree": 9, "disagree": 0}, "on_each_pair's_order": {"agree": 24, "disagree": 2, "too_close_to_tell": 10}, "mean_difference": 0.1, "mean_absolute_difference_as_percent_of_the_mean_size": 16.2, "mean_absolute_difference_in_changes_between_members_as_percent_of_their_mean_size": 44.3}}}]}